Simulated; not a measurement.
{"formula": "RaSi4O9", "space_group": "P-6c2", "property": "refractive index and optical absorption", "method": {"name": "r²SCAN by independent particles, moved to HSE06's gap, without excitons, local fields, phonons or spin–orbit coupling", "program": "dft", "known_error": "In our tests on 54 crystals with direct gaps over 1.2 eV, it missed the refractive index measured below the gap by 3% on average, while Abbe numbers were about a quarter too high, and absorption near the edge was often only half the measured."}, "notes": ["The onsets share the error of HSE06's gap. In our tests on 19 crystals other than halides to which it gave over 6 eV, HSE06 missed the measured gap, mostly an edge of absorption, by 0.65 eV on average, and was usually too narrow.", "The remaining notes are on the crystal's structure and ground state.", "Nearly all the compounds of Ra from which the hull is built are copies of like elements' compounds, so a missing competing phase is likelier than usual.", "The gap in r²SCAN is typically 20 to 30% too narrow, by our tests."], "values": {"refractive_index_at_long_wavelengths": 1.65, "electronic_permittivity": 2.71, "refractive_index_at_589_nm": 1.66, "refractive_index_at_589_nm_by_polarisation": {"across c": 1.66, "along c": 1.65}, "birefringence_at_long_wavelengths": 0.009, "birefringence_at_589_nm": 0.009, "abbe_number": 84, "onset_of_direct_absorption_at_1_per_μm_eV": 7.49, "onset_above_band_gap_eV": 1.43, "onset_of_direct_absorption_at_10_per_μm_eV": 8.76, "direct_absorption_at_589_nm_per_μm": 0, "efficiency_of_an_ideal_solar_cell_0.5_μm_thick_by_direct_absorption_percent": 0.0}, "structure": {"cell": {"a": 6.57, "c": 9.372}, "sites": [["Ra", "2a", 0, 0, 0], ["Si", "2c", "1/3", "2/3", 0], ["Si", "6k", 0.4577, 0.0333, 0.25], ["O", "6k", 0.4045, 0.255, 0.25], ["O", "12l", 0.1104, 0.4439, 0.1076]], "relaxed_in": "r²SCAN", "starting_structure": "a guess, made by putting other elements into another crystal's structure, with its cell estimated from like compounds, by learned potentials and a fit to DFT's volumes"}, "ground_state": {"method": "r²SCAN", "program": "dft", "energy_above_hull_meV_per_atom": 10, "magnetic_order": "none"}, "notes_on_the_results": {"notes": ["Every transition is moved up by 1.11 eV, which makes the least direct gap 6.21 eV, as in HSE06. The band gap in HSE06 is 6.06 eV, and without phonons nothing is absorbed between the two.", "The transition across r²SCAN's least direct gap, at Γ, is weak: its Kane energy 2|p|²/m is 0.06 eV, as a mean over polarisations (0.00 across c and 0.18 along c). The first transition at that point whose mean Kane energy is 1 eV or more lies 1.27 eV higher.", "Direct absorption that is under 1 per μm, but can still matter in a thick piece, begins at the least direct gap of 6.21 eV.", "Some polarisation reaches 1 per μm at 7.48 eV, and at 7.74 eV all of them do, a spread of 0.25 eV. By axis, it is first reached at 7.48 eV across c and 7.74 eV along c.", "Up to 13 eV, the mean ε₂, smoothed by 0.1 eV, has a peak of 3.2 at 11.4 eV."]}, "run_times": {"this_property": ["HSE06 single point with band energies (28 atoms, 18 k-points, bands at 2 k-points): 22 s on 32 vCPUs (Intel Xeon).", "r²SCAN single point with independent-particle optics, 2 runs (28 atoms, 75 k-points): 48 s (1 k-point for the optics, 61 empty bands) and 10 min (88 empty bands, k·p interpolation between the k-points) on 4 vCPUs (Intel Xeon).", "Together these used 56 vCPU-minutes."]}}